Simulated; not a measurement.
{"formula": "Sr3Cu2Ga9", "space_group": "Immm", "property": "Bader charges", "method": {"name": "r²SCAN, with Bader's analysis of the density", "program": "our DFT code", "known_error": "In our tests on over 100 crystals, our DFT code's and VASP's mean charges of an element differed by 0.01 e in the median, and by about 0.3 e at most, in perchlorates, where our DFT code's match a calculation with all the electrons."}, "notes": ["Sites are numbered by element in the order of the structure's list, and are given only where an element's atoms differ by 0.05 e or more.", "A Bader charge is not an oxidation state: in a salt it's usually smaller, and in an alloy it also counts how the atoms share the space.", "Our own script averages the atoms' charges, and gives any maximum of the density on a bond between two like atoms of a non-metal or metalloid to those atoms.", "Electrons between the atoms, as in an electride, count as an atom's unless the density has a maximum there."], "structure": {"cell": {"a": 4.394, "b": 9.81, "c": 12.847}, "sites": [["Sr", "2a", 0, 0, 0], ["Sr", "4i", 0, 0, 0.3077], ["Cu", "4h", 0, 0.2102, 0.5], ["Ga", "2d", 0.5, 0, 0.5], ["Ga", "8l", 0, 0.2793, 0.1367], ["Ga", "8l", 0, 0.3625, 0.341]], "relaxed_in": "r²SCAN", "starting_structure": "a calculated one from the Alexandria database"}, "values": {"mean_charges_e": {"Sr": 1.31, "Cu": -0.27, "Ga": -0.37}, "charges_of_unlike_sites_e": {"Ga1": -0.34, "Ga2": -0.33, "Ga3": -0.43}, "mean_basin_volumes_Å3": {"Sr": 18.0, "Cu": 17.2, "Ga": 20.9}}, "ground_state": {"method": "r²SCAN", "program": "our DFT code", "energy_above_hull_meV_per_atom": 75, "magnetic_order": "none"}, "run_times": {"this_property": ["Our DFT code, r²SCAN single point with Bader charges (14 atoms, 324 k-points): 20 s on 16 vCPUs (AMD EPYC)."]}}